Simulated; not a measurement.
{"material": "Cd₀.₉₃₇₅Mg₀.₀₆₂₅S/InAs₀.₁₈₇₅P₀.₈₁₂₅ on InP(110)", "family": "junctions between semiconductors of different families", "design": {"substrate": "InP", "face": "110", "first": "Cd0.9375Mg0.0625S", "second": "InAs0.1875P0.8125"}, "junction": "Cd₀.₉₃₇₅Mg₀.₀₆₂₅S/InAs₀.₁₈₇₅P₀.₈₁₂₅ on InP(110)", "substrate": "InP", "face": "110", "method": "VASP. Each layer is strained to the substrate's lattice and relaxed in r²SCAN+rVV10. Its band edges are HSE06's, plus the shift that spin–orbit coupling gives the valence edge in r²SCAN. A superlattice of the two, relaxed in r²SCAN, lines them up. An alloy's conduction edge is the centre of its lowest unfolded valley. Its valence edge comes from the centre of its cell's three top levels, split again by the standard three-band formula, with its parents' calculated splitting under this strain and the cell's own strength of spin–orbit coupling.", "check_against_measurements": {"summary": "Against 14 measured junctions between families, the barrier for holes missed by 0.38 eV on average and by up to 0.75. Ten have germanium or its tin alloy as one side, six of them from one laboratory, and all ten steps came out too large in size. Only two join a III–V to a II–VI, and both came out about 0.2 eV too small. The other two, with silicon and copper chloride, came out 0.6 eV too small, and silicon-rich layers were left out of these rules after that was seen. Ten were measured on (001), where the offset depends on the interface's make-up, and all were calculated on (110). Barriers for electrons missed by 0.34 on average, their changes were no better than predicting none, and the gaps weren't scored.", "properties": {"barrier for holes": {"bar": "missed, with values 0.38 eV off on average against a bar of 0.34, though its error in a change is 0.17 where predicting no change has 0.49", "least_change_taken_as_resolved": "0.65 eV"}}, "failed": {"barrier for electrons": "an error in a change of 0.34 eV, against a bar of 0.17 and 0.33 for predicting no change"}}, "limits": "The atoms are at rest and the interfaces abrupt. Each layer is taken as coherent and uniform, whether or not it could be grown so. This method's gaps are mostly too small, by up to about 0.3 eV in cubic III–V compounds, 0.5 in cubic II–VI ones and 0.9 in ZnO, so it can close a narrow gap that is really open. Real interfaces between families mix and dope each other, which is left out. Against the centre of the top levels in cells of 256 atoms, in r²SCAN without spin–orbit coupling, an alloy's valence edge was mostly within 0.04 eV, but up to 0.12 too low in alloys of very unlike anions, whose highest, partly localised level lay up to 0.18 above it. The small cell also mixes the valleys, so the conduction edge can lie 0.3 eV above the cell's lowest level, and is then uncertain by about 0.1.", "definition": "A barrier is the step in energy that a carrier meets in passing from the first layer into the second, as the mean of the superlattice's two interfaces. For electrons it is the second layer's conduction edge less the first's, and for holes the first layer's valence edge less the second's.", "barriers_eV": {"HSE06": {"electrons": 0.097, "holes": -1.072}, "HSE06 with spin–orbit coupling": {"electrons": 0.097, "holes": -1.106}}, "alignment_as_calculated": "of type II, with electrons in the first layer and holes in the second, whose edges lie 1.08 eV apart, though its smaller barrier is near enough to zero for the method's error to change the type", "first_layer": {"material": "Cd0.9375Mg0.0625S", "cell": "one special quasirandom structure of 32 atoms", "unstrained_a_by_Vegards_law_A": 5.849, "mean_strain_in_plane_percent": 0.62, "strain_along_growth_axis_percent": -0.67, "mean_tensile_stress_in_plane_GPa": 0.5, "mean_bond_lengths_A": {"Cd–S": 2.543, "Mg–S": 2.459}, "band_gap_eV": {"HSE06": 2.195, "HSE06 with spin–orbit coupling": 2.189}, "HSE06_valleys_above_conduction_edge_eV": {"Γ": [0.0], "L": [1.87, 1.87, 1.96, 1.96], "X": [2.26, 2.26, 2.26], "Δ": [2.37, 2.37, 2.37]}, "splitting_of_top_two_valence_bands_from_its_parents_under_this_strain_eV": 0.041, "small_cells_own_highest_level_above_the_valence_edge_eV": 0.002, "structure_before_relaxing": {"cell_A": [[8.323, 0.0, 0.0], [0.0, 11.77, 0.0], [0.0, 0.0, 8.241]], "symbols": ["Cd", "S", "Cd", "S", "Cd", "S", "Cd", "S", "Cd", "S", "Cd", "S", "Cd", "S", "Cd", "S", "Cd", "S", "Cd", "S", "Cd", "S", "Cd", "S", "Cd", "S", "Cd", "S", "Cd", "S", "Mg", "S"], "positions_A": [[0.0, 0.0, 1.03], [0.0, 1.471, 3.09], [2.081, 2.942, 3.09], [2.081, 4.414, 1.03], [0.0, 0.0, 5.151], [0.0, 1.471, 7.211], [2.081, 2.942, 7.211], [2.081, 4.414, 5.151], [0.0, 5.885, 1.03], [0.0, 7.356, 3.09], [2.081, 8.828, 3.09], [2.081, 10.299, 1.03], [0.0, 5.885, 5.151], [0.0, 7.356, 7.211], [2.081, 8.828, 7.211], [2.081, 10.299, 5.151], [4.161, 0.0, 1.03], [4.161, 1.471, 3.09], [6.242, 2.942, 3.09], [6.242, 4.414, 1.03], [4.161, 0.0, 5.151], [4.161, 1.471, 7.211], [6.242, 2.942, 7.211], [6.242, 4.414, 5.151], [4.161, 5.885, 1.03], [4.161, 7.356, 3.09], [6.242, 8.828, 3.09], [6.242, 10.299, 1.03], [4.161, 5.885, 5.151], [4.161, 7.356, 7.211], [6.242, 8.828, 7.211], [6.242, 10.299, 5.151]]}, "structure_after_relaxing": {"cell_A": [[8.323, 0.0, 0.0], [0.0, 11.77, 0.0], [0.0, 0.0, 8.217]], "symbols": ["Cd", "S", "Cd", "S", "Cd", "S", "Cd", "S", "Cd", "S", "Cd", "S", "Cd", "S", "Cd", "S", "Cd", "S", "Cd", "S", "Cd", "S", "Cd", "S", "Cd", "S", "Cd", "S", "Cd", "S", "Mg", "S"], "positions_A": [[-0.014, -0.026, 1.023], [-0.003, 1.466, 3.081], [2.081, 2.935, 3.081], [2.081, 4.437, 1.023], [-0.014, -0.026, 5.14], [-0.001, 1.476, 7.19], [2.081, 2.933, 7.19], [2.081, 4.437, 5.14], [-0.005, 5.894, 1.011], [-0.002, 7.366, 3.081], [2.081, 8.818, 3.081], [2.081, 10.304, 1.025], [-0.005, 5.894, 5.151], [-0.06, 7.419, 7.19], [2.081, 8.803, 7.19], [2.081, 10.304, 5.138], [4.175, -0.026, 1.023], [4.164, 1.466, 3.081], [6.242, 2.933, 3.081], [6.242, 4.425, 1.026], [4.175, -0.026, 5.14], [4.162, 1.476, 7.19], [6.242, 2.933, 7.189], [6.242, 4.425, 5.136], [4.167, 5.894, 1.011], [4.163, 7.366, 3.081], [6.242, 8.831, 3.081], [6.242, 10.255, 0.97], [4.167, 5.894, 5.151], [4.222, 7.419, 7.189], [6.242, 8.826, 7.189], [6.242, 10.255, 5.193]]}}, "second_layer": {"material": "InAs0.1875P0.8125", "cell": "one special quasirandom structure of 32 atoms", "unstrained_a_by_Vegards_law_A": 5.923, "mean_strain_in_plane_percent": -0.64, "strain_along_growth_axis_percent": 0.43, "mean_tensile_stress_in_plane_GPa": -0.8, "mean_bond_lengths_A": {"In–As": 2.608, "In–P": 2.546}, "band_gap_eV": {"HSE06": 1.22, "HSE06 with spin–orbit coupling": 1.18}, "HSE06_valleys_above_conduction_edge_eV": {"Γ": [0.0], "L": [0.9, 0.9, 0.8, 0.8], "X": [1.05, 1.06, 1.01], "Δ": [1.11, 1.13, 1.07]}, "splitting_of_top_two_valence_bands_from_its_parents_under_this_strain_eV": 0.04, "small_cells_own_highest_level_above_the_valence_edge_eV": -0.003, "structure_before_relaxing": {"cell_A": [[8.323, 0.0, 0.0], [0.0, 11.77, 0.0], [0.0, 0.0, 8.409]], "symbols": ["In", "As", "In", "As", "In", "P", "In", "P", "In", "As", "In", "P", "In", "P", "In", "P", "In", "P", "In", "P", "In", "P", "In", "P", "In", "P", "In", "P", "In", "P", "In", "P"], "positions_A": [[0.0, 0.0, 1.051], [0.0, 1.471, 3.153], [2.081, 2.942, 3.153], [2.081, 4.414, 1.051], [0.0, 0.0, 5.256], [0.0, 1.471, 7.358], [2.081, 2.942, 7.358], [2.081, 4.414, 5.256], [0.0, 5.885, 1.051], [0.0, 7.356, 3.153], [2.081, 8.828, 3.153], [2.081, 10.299, 1.051], [0.0, 5.885, 5.256], [0.0, 7.356, 7.358], [2.081, 8.828, 7.358], [2.081, 10.299, 5.256], [4.161, 0.0, 1.051], [4.161, 1.471, 3.153], [6.242, 2.942, 3.153], [6.242, 4.414, 1.051], [4.161, 0.0, 5.256], [4.161, 1.471, 7.358], [6.242, 2.942, 7.358], [6.242, 4.414, 5.256], [4.161, 5.885, 1.051], [4.161, 7.356, 3.153], [6.242, 8.828, 3.153], [6.242, 10.299, 1.051], [4.161, 5.885, 5.256], [4.161, 7.356, 7.358], [6.242, 8.828, 7.358], [6.242, 10.299, 5.256]]}, "structure_after_relaxing": {"cell_A": [[8.323, 0.0, 0.0], [0.0, 11.77, 0.0], [0.0, 0.0, 8.412]], "symbols": ["In", "As", "In", "As", "In", "P", "In", "P", "In", "As", "In", "P", "In", "P", "In", "P", "In", "P", "In", "P", "In", "P", "In", "P", "In", "P", "In", "P", "In", "P", "In", "P"], "positions_A": [[0.001, -0.032, 1.009], [-0.009, 1.453, 3.16], [2.122, 2.946, 3.198], [2.095, 4.408, 1.037], [-0.005, -0.041, 5.299], [-0.009, 1.457, 7.354], [2.088, 2.899, 7.319], [2.096, 4.413, 5.274], [-0.043, 5.892, 1.009], [-0.005, 7.362, 3.163], [2.122, 8.869, 3.154], [2.096, 10.294, 1.036], [-0.002, 5.854, 5.299], [-0.006, 7.367, 7.351], [2.089, 8.823, 7.361], [2.096, 10.293, 5.272], [4.161, 0.014, 1.044], [4.171, 1.451, 3.161], [6.201, 2.983, 3.156], [6.225, 4.405, 1.036], [4.167, 0.005, 5.266], [4.17, 1.454, 7.354], [6.233, 2.936, 7.358], [6.227, 4.409, 5.272], [4.202, 5.938, 1.045], [4.168, 7.361, 3.164], [6.202, 8.879, 3.159], [6.227, 10.295, 1.036], [4.164, 5.901, 5.266], [4.167, 7.363, 7.352], [6.234, 8.832, 7.354], [6.227, 10.294, 5.272]]}}, "superlattice_before_relaxing": {"cell_A": [[8.323, 0.0, 0.0], [0.0, 11.77, 0.0], [0.0, 0.0, 33.257]], "symbols": ["Cd", "S", "Cd", "S", "Cd", "S", "Cd", "S", "Cd", "S", "Cd", "S", "Cd", "S", "Cd", "S", "Cd", "S", "Cd", "S", "Cd", "S", "Cd", "S", "Cd", "S", "Cd", "S", "Cd", "S", "Mg", "S", "Cd", "S", "Cd", "S", "Cd", "S", "Cd", "S", "Cd", "S", "Cd", "S", "Cd", "S", "Cd", "S", "Cd", "S", "Cd", "S", "Cd", "S", "Cd", "S", "Cd", "S", "Cd", "S", "Cd", "S", "Mg", "S", "In", "As", "In", "As", "In", "P", "In", "P", "In", "As", "In", "P", "In", "P", "In", "P", "In", "P", "In", "P", "In", "P", "In", "P", "In", "P", "In", "P", "In", "P", "In", "P", "In", "As", "In", "As", "In", "P", "In", "P", "In", "As", "In", "P", "In", "P", "In", "P", "In", "P", "In", "P", "In", "P", "In", "P", "In", "P", "In", "P", "In", "P", "In", "P"], "positions_A": [[8.309, 11.744, 1.023], [8.32, 1.466, 3.081], [2.081, 2.935, 3.081], [2.081, 4.437, 1.023], [8.309, 11.744, 5.14], [8.322, 1.476, 7.19], [2.081, 2.933, 7.19], [2.081, 4.437, 5.14], [8.317, 5.894, 1.011], [8.321, 7.366, 3.081], [2.081, 8.818, 3.081], [2.081, 10.304, 1.025], [8.317, 5.894, 5.151], [8.262, 7.419, 7.19], [2.081, 8.803, 7.19], [2.081, 10.304, 5.138], [4.175, 11.744, 1.023], [4.164, 1.466, 3.081], [6.242, 2.933, 3.081], [6.242, 4.425, 1.026], [4.175, 11.744, 5.14], [4.162, 1.476, 7.19], [6.242, 2.933, 7.189], [6.242, 4.425, 5.136], [4.167, 5.894, 1.011], [4.163, 7.366, 3.081], [6.242, 8.831, 3.081], [6.242, 10.255, 0.97], [4.167, 5.894, 5.151], [4.222, 7.419, 7.189], [6.242, 8.826, 7.189], [6.242, 10.255, 5.193], [8.309, 11.744, 9.239], [8.32, 1.466, 11.298], [2.081, 2.935, 11.298], [2.081, 4.437, 9.239], [8.309, 11.744, 13.357], [8.322, 1.476, 15.406], [2.081, 2.933, 15.406], [2.081, 4.437, 13.356], [8.317, 5.894, 9.228], [8.321, 7.366, 11.298], [2.081, 8.818, 11.298], [2.081, 10.304, 9.242], [8.317, 5.894, 13.368], [8.262, 7.419, 15.406], [2.081, 8.803, 15.406], [2.081, 10.304, 13.354], [4.175, 11.744, 9.239], [4.164, 1.466, 11.298], [6.242, 2.933, 11.298], [6.242, 4.425, 9.243], [4.175, 11.744, 13.357], [4.162, 1.476, 15.406], [6.242, 2.933, 15.406], [6.242, 4.425, 13.353], [4.167, 5.894, 9.228], [4.163, 7.366, 11.298], [6.242, 8.831, 11.298], [6.242, 10.255, 9.186], [4.167, 5.894, 13.368], [4.222, 7.419, 15.406], [6.242, 8.826, 15.406], [6.242, 10.255, 13.41], [0.001, 11.738, 17.443], [8.314, 1.453, 19.593], [2.122, 2.946, 19.631], [2.095, 4.408, 17.47], [8.318, 11.729, 21.732], [8.313, 1.457, 23.787], [2.088, 2.899, 23.752], [2.096, 4.413, 21.707], [8.28, 5.892, 17.443], [8.317, 7.362, 19.597], [2.122, 8.869, 19.587], [2.096, 10.294, 17.469], [8.32, 5.854, 21.733], [8.317, 7.367, 23.784], [2.089, 8.823, 23.794], [2.096, 10.293, 21.705], [4.161, 0.014, 17.477], [4.171, 1.451, 19.594], [6.201, 2.983, 19.59], [6.225, 4.405, 17.47], [4.167, 0.005, 21.699], [4.17, 1.454, 23.788], [6.233, 2.936, 23.791], [6.227, 4.409, 21.706], [4.202, 5.938, 17.478], [4.168, 7.361, 19.597], [6.202, 8.879, 19.593], [6.227, 10.295, 17.469], [4.164, 5.901, 21.699], [4.167, 7.363, 23.786], [6.234, 8.832, 23.788], [6.227, 10.294, 21.705], [0.001, 11.738, 25.855], [8.314, 1.453, 28.005], [2.122, 2.946, 28.043], [2.095, 4.408, 25.882], [8.318, 11.729, 30.144], [8.313, 1.457, 32.199], [2.088, 2.899, 32.164], [2.096, 4.413, 30.119], [8.28, 5.892, 25.855], [8.317, 7.362, 28.009], [2.122, 8.869, 27.999], [2.096, 10.294, 25.882], [8.32, 5.854, 30.145], [8.317, 7.367, 32.196], [2.089, 8.823, 32.206], [2.096, 10.293, 30.118], [4.161, 0.014, 25.889], [4.171, 1.451, 28.006], [6.201, 2.983, 28.002], [6.225, 4.405, 25.882], [4.167, 0.005, 30.111], [4.17, 1.454, 32.2], [6.233, 2.936, 32.203], [6.227, 4.409, 30.118], [4.202, 5.938, 25.89], [4.168, 7.361, 28.009], [6.202, 8.879, 28.005], [6.227, 10.295, 25.881], [4.164, 5.901, 30.111], [4.167, 7.363, 32.198], [6.234, 8.832, 32.2], [6.227, 10.294, 30.117]]}, "superlattice_after_relaxing": {"cell_A": [[8.323, 0.0, 0.0], [0.0, 11.77, 0.0], [0.0, 0.0, 33.257]], "symbols": ["Cd", "S", "Cd", "S", "Cd", "S", "Cd", "S", "Cd", "S", "Cd", "S", "Cd", "S", "Cd", "S", "Cd", "S", "Cd", "S", "Cd", "S", "Cd", "S", "Cd", "S", "Cd", "S", "Cd", "S", "Mg", "S", "Cd", "S", "Cd", "S", "Cd", "S", "Cd", "S", "Cd", "S", "Cd", "S", "Cd", "S", "Cd", "S", "Cd", "S", "Cd", "S", "Cd", "S", "Cd", "S", "Cd", "S", "Cd", "S", "Cd", "S", "Mg", "S", "In", "As", "In", "As", "In", "P", "In", "P", "In", "As", "In", "P", "In", "P", "In", "P", "In", "P", "In", "P", "In", "P", "In", "P", "In", "P", "In", "P", "In", "P", "In", "P", "In", "As", "In", "As", "In", "P", "In", "P", "In", "As", "In", "P", "In", "P", "In", "P", "In", "P", "In", "P", "In", "P", "In", "P", "In", "P", "In", "P", "In", "P", "In", "P"], "positions_A": [[8.322, 11.761, 0.944], [8.32, 1.359, 3.099], [2.081, 2.817, 3.08], [2.079, 4.338, 1.018], [8.307, 11.628, 5.146], [8.321, 1.369, 7.191], [2.081, 2.828, 7.171], [2.082, 4.337, 5.125], [8.325, 5.868, 0.943], [8.321, 7.256, 3.081], [2.081, 8.707, 3.041], [2.078, 10.234, 0.986], [8.315, 5.792, 5.153], [8.26, 7.316, 7.193], [2.081, 8.703, 7.173], [2.081, 10.188, 5.107], [4.163, 11.751, 0.935], [4.164, 1.356, 3.089], [6.242, 2.821, 3.055], [6.245, 4.341, 0.994], [4.176, 11.631, 5.141], [4.162, 1.367, 7.191], [6.241, 2.832, 7.173], [6.241, 4.319, 5.112], [4.16, 5.857, 0.933], [4.163, 7.254, 3.07], [6.242, 8.715, 3.077], [6.245, 10.231, 1.012], [4.168, 5.796, 5.148], [4.223, 7.314, 7.193], [6.241, 8.715, 7.185], [6.241, 10.139, 5.192], [8.308, 11.637, 9.242], [8.318, 1.358, 11.305], [2.082, 2.825, 11.271], [2.081, 4.333, 9.221], [8.311, 11.63, 13.358], [8.301, 1.38, 15.411], [2.081, 2.853, 15.415], [2.079, 4.32, 13.328], [8.316, 5.789, 9.232], [8.322, 7.254, 11.311], [2.082, 8.709, 11.297], [2.081, 10.194, 9.237], [8.32, 5.778, 13.38], [8.269, 7.351, 15.41], [2.085, 8.817, 15.516], [2.079, 10.188, 13.358], [4.175, 11.64, 9.246], [4.166, 1.354, 11.314], [6.241, 2.83, 11.301], [6.241, 4.315, 9.238], [4.172, 11.623, 13.37], [4.18, 1.382, 15.418], [6.238, 2.927, 15.51], [6.244, 4.312, 13.363], [4.168, 5.792, 9.235], [4.162, 7.25, 11.319], [6.241, 8.715, 11.278], [6.241, 10.146, 9.175], [4.164, 5.771, 13.39], [4.218, 7.353, 15.417], [6.24, 8.764, 15.395], [6.244, 10.146, 13.383], [-0.029, 11.728, 17.528], [8.314, 1.567, 19.582], [2.122, 3.07, 19.618], [2.101, 4.481, 17.43], [8.317, 11.846, 21.728], [8.313, 1.567, 23.788], [2.087, 3.008, 23.765], [2.095, 4.513, 21.715], [8.281, 5.923, 17.528], [8.316, 7.48, 19.61], [2.121, 8.985, 19.62], [2.099, 10.369, 17.5], [8.323, 5.96, 21.737], [8.317, 7.475, 23.785], [2.088, 8.931, 23.806], [2.094, 10.408, 21.73], [4.187, 0.023, 17.57], [4.172, 1.567, 19.599], [6.202, 3.098, 19.616], [6.219, 4.484, 17.493], [4.167, 0.117, 21.703], [4.17, 1.564, 23.791], [6.234, 3.043, 23.807], [6.228, 4.516, 21.73], [4.2, 5.986, 17.57], [4.169, 7.481, 19.621], [6.203, 9.005, 19.588], [6.218, 10.299, 17.408], [4.162, 6.004, 21.71], [4.167, 7.473, 23.788], [6.235, 8.942, 23.791], [6.229, 10.405, 21.71], [0.001, 11.846, 25.85], [8.313, 1.555, 28.002], [2.12, 3.048, 28.058], [2.095, 4.514, 25.898], [8.32, 11.845, 30.151], [8.324, 1.541, 32.214], [2.085, 2.967, 32.135], [2.099, 4.527, 30.133], [8.281, 5.999, 25.851], [8.316, 7.471, 28.002], [2.12, 8.977, 27.996], [2.095, 10.404, 25.887], [8.321, 5.966, 30.137], [8.325, 7.418, 32.213], [2.085, 8.845, 32.11], [2.098, 10.408, 30.11], [4.162, 0.12, 25.885], [4.173, 1.558, 27.997], [6.204, 3.088, 27.999], [6.226, 4.516, 25.889], [4.165, 0.128, 30.108], [4.161, 1.537, 32.209], [6.238, 2.962, 32.112], [6.225, 4.524, 30.107], [4.201, 6.046, 25.887], [4.17, 7.476, 27.996], [6.205, 8.994, 28.012], [6.228, 10.403, 25.885], [4.164, 6.022, 30.094], [4.159, 7.414, 32.207], [6.238, 8.838, 32.131], [6.226, 10.406, 30.134]]}, "run_times": ["r²SCAN+rVV10 relaxation of a strained layer in VASP, 2 runs (32 atoms): 523 to 3,392 s each on 16 vCPUs (AMD EPYC).", "r²SCAN and HSE06 levels of a strained layer in VASP, 2 runs (32 atoms): 2,151 to 3,037 s each on 16 vCPUs (AMD EPYC).", "r²SCAN levels of a strained layer, without and with spin–orbit coupling, in VASP, 2 runs (32 atoms): 561 to 632 s each on 16 vCPUs (AMD EPYC, Intel Xeon).", "r²SCAN relaxation of the superlattice in VASP (128 atoms): 2,218 s on 60 vCPUs (Intel Xeon)."]}